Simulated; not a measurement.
{"formula": "MnGe", "space_group": "P6/mmm", "property": "Bader charges", "method": {"name": "r²SCAN, with Bader's analysis of the density", "program": "our DFT code", "known_error": "In our tests on over 100 crystals, our DFT code's and VASP's mean charges of an element differed by 0.01 e in the median, and by about 0.3 e at most, in perchlorates, where our DFT code's match a calculation with all the electrons."}, "notes": ["A Bader charge is not an oxidation state: in a salt it's usually smaller, and in an alloy it also counts how the atoms share the space.", "Our own script averages the atoms' charges, and gives any maximum of the density on a bond between two like atoms of a non-metal or metalloid to those atoms.", "Electrons between the atoms, as in an electride, count as an atom's unless the density has a maximum there.", "The remaining notes are on the crystal's structure and ground state.", "r²SCAN can give a metal moments that are too large, or that the real one lacks, and can choose the wrong order."], "caution": "The crystal's structure or ground state is in some doubt; see the notes after the results.", "structure": {"cell": {"a": 5.074, "c": 4.094}, "sites": [["Mn", "3f", 0.5, 0, 0], ["Ge", "1a", 0, 0, 0], ["Ge", "2d", "1/3", "2/3", 0.5]], "relaxed_in": "r²SCAN", "starting_structure": "a calculated one from the Open Quantum Materials Database"}, "values": {"mean_charges_e": {"Mn": 0.32, "Ge": -0.32}, "mean_basin_volumes_Å3": {"Mn": 11.3, "Ge": 19.1}}, "ground_state": {"method": "r²SCAN", "program": "our DFT code", "energy_above_hull_meV_per_atom": 56, "magnetic_order": "ferromagnetic"}, "notes_on_the_results": {"notes": ["The remaining notes are on the crystal's structure and ground state.", "Another structure of this formula, one built by analogy with a form of NiGe, in space group P6_3/mmc, lies 26 meV per atom below the crystal."]}, "run_times": {"this_property": ["Our DFT code, r²SCAN single point with Bader charges (6 atoms, 1,200 k-points, spin-polarised): 39 s on 4 vCPUs (AMD EPYC)."]}}